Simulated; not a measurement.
{"formula": "Ca2IrSb2", "space_group": "C2/m", "property": "orbital make-up of the electronic states", "method": {"name": "r²SCAN+rVV10, with Löwdin's projections of the states", "program": "our DFT code", "known_error": "In our tests on 61 crystals, our DFT code and VASP agreed within 0.05 eV on a centre and 1 point on a share nine times in ten, but another choice of orbitals often changes a share by 10 to 60% of itself, and typically moves a centre by 0.1 eV, or by 0.3 for an early metal's d and 0.7 for a metal's p."}, "notes": ["Our DFT code projects the states on free atoms' orbitals, made orthogonal by Löwdin's method, and our own script averages over energy, so counts and shares are approximate.", "A shell's centre is the mean energy of the middle 80% of its filled states, over all its element's atoms, and its marks are the means around their 10% and 90% points. Its count includes its share of the bonds, so a formally empty shell has one too.", "Energies are from the Fermi level, and states are counted down to −12 eV, or −17 for Sb 5s and Sb 5p. A shell may have gaps between its marks, so its centre is a mean and needn't be a level. Weight in a distant band can pull a mark far out, and the centre too.", "Densities of states are of both spins, and are converged to about 5%, except beside narrow peaks and in dips. Those at the Fermi level are averaged over about 0.1 eV, so beside a steep edge they take in its tail.", "The rest of the states lies in shells that aren't named, such as most elements' outer s, or in no orbital, as between the atoms. Most metals' empty p shells aren't projected on, so their neighbours' counts and shares take in part of that weight.", "The empty d shell of Ca is projected on for the shares, and not for the counts.", "The d shell of Ca is wide enough to take in part of the neighbours' states, so its weight at the Fermi level can be too high.", "These states are calculated without spin–orbit coupling, which would split Ir 5d and Sb 5p."], "structure": {"cell": {"a": 10.98, "b": 4.566, "c": 11.092, "beta": 116.92}, "sites": [["Ca", "4i", 0.0032, 0, 0.3353], ["Ca", "4i", 0.1867, 0, 0.1212], ["Ir", "4i", 0.2774, 0, 0.6601], ["Sb", "4i", 0.3381, 0, 0.4465], ["Sb", "4i", 0.4821, 0, 0.1245]], "relaxed_in": "r²SCAN+rVV10", "starting_structure": "a calculated one from the Alexandria database"}, "values": {"filled_shells": {"Ir 5d": {"electrons_per_atom": 8.4, "centre_eV": -2.59, "lower_mark_eV": -4.5, "upper_mark_eV": -1.0}, "Sb 5s": {"electrons_per_atom": 1.7, "centre_eV": -10.03, "lower_mark_eV": -11.3, "upper_mark_eV": -5.8}, "Sb 5p": {"electrons_per_atom": 4.0, "centre_eV": -3.43, "lower_mark_eV": -5.6, "upper_mark_eV": -1.0}}, "states_at_the_fermi_level_per_eV_per_atom": 0.45, "mean_states_per_eV_per_atom_in_ranges_from_the_fermi_level": {"−1.5 to 0 eV": 0.48, "−0.3 to 0 eV": 0.45, "0 to 0.3 eV": 0.34, "0 to 1.5 eV": 0.4}, "shares_at_the_fermi_level_percent": {"Sb 5p": 31, "Ca 3d": 27, "Ir 5d": 27, "Sb 5s": 3, "the rest": 12}, "states_at_the_fermi_level_per_eV_per_atom_of_its_element": {"Ca 3d": 0.31, "Ir 5d": 0.61, "Sb 5s": 0.029, "Sb 5p": 0.35}}, "ground_state": {"method": "r²SCAN+rVV10", "program": "our DFT code", "energy_above_hull_meV_per_atom": 67, "magnetic_order": "none"}, "notes_on_the_results": {"notes": ["Within 1.5 eV of the Fermi level the density of states, per eV and atom and averaged over about 0.1 eV, is highest (0.67) at the lower end of that range. Within 1.5 eV of the Fermi level it is lowest (0.25) at +1.45 eV."]}, "run_times": {"this_property": ["Our DFT code, r²SCAN+rVV10 single point with density of states, 2 runs (10 atoms, 9×9×9 k-mesh, 16×16×16 k-mesh for the density of states): 2.1 min each on 16 vCPUs (AMD EPYC).", "Of these, the runs added for the analysis of the shells (methods run: r²SCAN+rVV10) used 34 vCPU-minutes.", "Of these, the runs added for the analysis of the Fermi level (methods run: r²SCAN+rVV10) used 33 vCPU-minutes.", "A calculation may also rest on runs that weren't added for it."]}}